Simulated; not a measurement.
{"formula": "In2VF6", "space_group": "P2_1/c", "property": "magnetic ground state among collinear orders", "method": {"name": "r²SCAN", "program": "dft", "known_error": "On insulators without a U in our tests, it told rightly whether a magnet has a net moment or is an antiferromagnet in 124 of 135, missed measured ordered moments by 0.4 μB on average, and gave an order to 9 of 22 that really have none. Its competing phases and elements may have used any of our builds. Put on one zero, their energies agreed within 0.13 meV per atom in nine of ten, but about one magnetic run in fifty ended in another state."}, "notes": ["The moments are spins alone, and a site's is that within a sphere whose radius is about 0.4 of its atom's shortest bond."], "caution": "Some of these results are doubtful; see the notes after them.", "structure": {"cell": {"a": 5.851, "b": 7.597, "c": 8.678, "beta": 127.64}, "sites": [["In", "4e", 0.2199, 0.0347, 0.7165], ["V", "2a", 0, 0, 0], ["F", "4e", 0.0531, 0.6393, 0.7022], ["F", "4e", 0.2571, 0.1733, 0.1866], ["F", "4e", 0.3291, 0.5989, 0.5148]], "relaxed_in": "r²SCAN", "starting_structure": "a calculated one from the Alexandria database"}, "values": {"magnetic_order": "antiferromagnetic", "kind_of_order_is_decided_in_this_method": true, "net_moment_μB_per_formula_unit": 0.0, "site_moments_μB": {"In": [0.09, -0.09], "V": [1.48, -1.48]}, "list_of_orders": [{"order": "the ground state's order (spins opposed in none of the V–V pairs at 5.75 Å, all at 5.77 Å and all at 7.01 Å)", "energy_meV_per_magnetic_atom": -14.7}, {"order": "spins opposed in half of the V–V pairs at 5.75 Å, all at 5.77 Å and all at 7.01 Å", "energy_meV_per_magnetic_atom": -8.5}, {"order": "spins opposed in half of the V–V pairs at 5.75 Å, none at 5.77 Å and all at 7.01 Å", "energy_meV_per_magnetic_atom": -6.0}, {"order": "spins opposed in all of the V–V pairs at 5.75 Å, none at 5.77 Å and none at 7.01 Å", "energy_meV_per_magnetic_atom": -5.3}, {"order": "parallel spins", "energy_meV_per_magnetic_atom": 0}]}, "ground_state": {"method": "r²SCAN", "program": "dft", "energy_above_hull_meV_per_atom": 93}, "notes_on_the_results": {"notes": ["By their coarse meshes of k-points, the list's energies can be several meV off.", "Spins are parallel out to 5.77 Å, and opposed in all of the V–V pairs at 5.85 Å and in all at 6.04 Å. The spins form alternating (100) layers, 4.6 Å apart.", "This is the lowest state found from 11 collinear starts. The list's distances and energies, per V, are from rougher runs with fewer k-points, on the structure relaxed from parallel spins. With the two compared states relaxed and with the full k-points, this state lies 28 meV per V below parallel spins. The list leaves out further states, from −2.7 up. In the list, the state at 0 is a metal.", "Without a U, the gap in r²SCAN of a compound with moments on an open d shell can be several times too narrow."]}}